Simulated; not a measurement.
{"formula": "Y2AgAuS4", "space_group": "P-6m2", "property": "band gap under pressure", "method": {"name": "r²SCAN+rVV10, from cells of slightly less and more volume with the shape and atoms relaxed, at 0 K", "program": "dft", "known_error": "In our tests of r²SCAN on nine mostly stiff crystals without moments, the gap's dE/d ln V was on average 1.0 eV from the measured one and its dE/dP 7 meV per GPa, though a soft crystal's error per GPa can be many times that."}, "notes": ["The slopes leave out spin–orbit coupling, which can change them.", "The remaining notes are on the crystal's structure and ground state.", "r²SCAN+rVV10 puts Cu's and Ag's filled d levels too high, so such a compound's gap is typically 0.6 to 1.1 eV too narrow, and can close.", "With spin–orbit coupling a gap in r²SCAN+rVV10 is usually too narrow, so it needn't be nearer the real one than the gap without."], "caution": "Some of these results are doubtful; see the notes after them.", "values": {"gap_slope_with_pressure_meV_per_GPa": -63.2, "gap_slope_with_log_volume_eV": 3.35, "least_direct_gap_slope_with_log_volume_eV": 3.68, "hydrostatic_bulk_modulus_GPa": 53.1}, "structure": {"cell": {"a": 4.046, "c": 14.884}, "sites": [["Ag", "1a", 0, 0, 0], ["Y", "2h", "1/3", "2/3", 0.2523], ["Au", "1f", "2/3", "1/3", 0.5], ["S", "2g", 0, 0, 0.157], ["S", "2i", "2/3", "1/3", 0.3469]], "relaxed_in": "r²SCAN+rVV10", "starting_structure": "a calculated one from the Open Quantum Materials Database"}, "ground_state": {"method": "r²SCAN+rVV10", "program": "dft", "energy_above_hull_meV_per_atom": 85, "band_gap_eV": 2.11, "band_gap_with_spin_orbit_eV": 1.97, "magnetic_order": "none"}, "notes_on_the_results": {"notes": ["With 2% less and more volume (steps of 0.02 in ln V), and the shape and atoms relaxed, the pressure changes by +1.10 and −1.03 GPa, which is a bulk modulus of 53.1 GPa. Each 1% of volume changes a by 0.50% and c by 0.01%.", "The r²SCAN+rVV10 gap changes by −69 meV when squeezed and by +65 meV when stretched, so dE/d ln V is 3.35 eV and dE/dP is −63.2 meV per GPa.", "The least direct gap changes by −77 meV when squeezed and by +70 meV when stretched, so its dE/d ln V is 3.68 eV and its dE/dP is −69.3 meV per GPa.", "Its elastic constants didn't settle whether the structure is mechanically stable, and these results are for it with its symmetry kept."]}, "run_times": {"this_property": ["r²SCAN+rVV10 relaxation in a fixed cell, 5 runs (8 atoms, 243 k-points): from 6 s (1 step) to 15 s (4 steps) on 16 vCPUs (AMD EPYC), summing to 48 s.", "r²SCAN+rVV10 single point with band energies, 3 runs (8 atoms, 72 k-points, bands at 27 k-points): 10 to 18 s each on 4 vCPUs (AMD EPYC), summing to 46 s.", "Together these used 16 vCPU-minutes."]}}